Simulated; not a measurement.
{"formula": "Ba2Mg7F18", "space_group": "P-1", "property": "orbital make-up of the electronic states", "method": {"name": "r²SCAN, with Löwdin's projections of the states", "program": "our DFT code", "known_error": "In our tests on 61 crystals, our DFT code and VASP agreed within 0.05 eV on a centre and 1 point on a share nine times in ten, but another choice of orbitals often changes a share by 10 to 60% of itself, and typically moves a centre by 0.1 eV, or by 0.3 for an early metal's d and 0.7 for a metal's p."}, "notes": ["Our DFT code projects the states on free atoms' orbitals, made orthogonal by Löwdin's method, and our own script averages over energy, so counts and shares are approximate.", "A shell's centre is the mean energy of the middle 80% of its filled states, over all its element's atoms, and its marks are the means around their 10% and 90% points. Its count includes its share of the bonds, so a formally empty shell has one too.", "What a shell has below the lowest energy that is counted, as in the 2s bands of N, O and F, is left out, so its count can be short.", "Energies are from the valence-band top, and states are counted down to −12 eV, or −17 for Ba 5p. A shell may have gaps between its marks, so its centre is a mean and needn't be a level. Weight in a distant band can pull a mark far out, and the centre too.", "The shares of the highest filled and the lowest empty state are means over any states that are degenerate with them. Those within 0.3 eV can differ, since a flatter band nearby can outweigh that state.", "The empty d shell of Ba is projected on for the shares, and not for the counts.", "The d shell of Ba is wide enough to take in part of the neighbours' states, so its weight in the filled states can be too high.", "These states are calculated without spin–orbit coupling, which would split Ba 5p.", "The remaining notes are on the crystal's structure and ground state.", "The gap of a halide in r²SCAN is typically 25 to 35% too narrow, by our tests."], "caution": "Some of these results are doubtful; see the notes after them.", "structure": {"cell": {"a": 6.917, "b": 7.177, "c": 7.421, "alpha": 94.48, "beta": 92.65, "gamma": 116.19}, "sites": [["Ba", "2i", 0.3138, 0.6893, 0.1326], ["Mg", "1a", 0, 0, 0], ["Mg", "2i", 0.18, 0.3828, 0.695], ["Mg", "2i", 0.1912, 0.8754, 0.6802], ["Mg", "2i", 0.389, 0.2704, 0.3789], ["F", "2i", 0.0789, 0.2781, 0.9233], ["F", "2i", 0.0955, 0.1312, 0.257], ["F", "2i", 0.1045, 0.6065, 0.7783], ["F", "2i", 0.103, 0.7714, 0.4291], ["F", "2i", 0.2796, 0.0097, 0.9405], ["F", "2i", 0.2901, 0.1734, 0.6183], ["F", "2i", 0.3232, 0.5118, 0.4775], ["F", "2i", 0.4777, 0.5595, 0.8184], ["F", "2i", 0.4933, 0.9213, 0.6805]], "relaxed_in": "r²SCAN", "starting_structure": "a calculated one from the Open Quantum Materials Database"}, "values": {"filled_shells": {"Ba 5p": {"electrons_per_atom": 6.0, "centre_eV": -8.32, "lower_mark_eV": -8.4, "upper_mark_eV": -7.5}, "F 2p": {"electrons_per_atom": 5.8, "centre_eV": -1.33, "lower_mark_eV": -2.8, "upper_mark_eV": -0.3}}, "shares_within_0.3_eV_of_the_valence_band_top_percent": {"F 2p": 99, "the rest": 1}, "shares_within_0.3_eV_of_the_conduction_band_bottom_percent": {"F 2p": 2, "Ba 5d": 1, "the rest": 98}, "shares_of_the_highest_filled_state_percent": {"F 2p": 99, "the rest": 1}, "shares_of_the_lowest_empty_state_percent": {"the rest": 99}}, "ground_state": {"method": "r²SCAN", "program": "our DFT code", "energy_above_hull_meV_per_atom": 0, "magnetic_order": "none"}, "notes_on_the_results": {"notes": ["The highest energy at which Ba 5p holds most of the states is −8.23 eV, and the next band begins 4.70 eV above that.", "The rest of the states lies in shells that aren't named, such as most elements' outer s, or in no orbital, as between the atoms. At the conduction-band bottom it is so large that the named shells are a poor description. Most metals' empty p shells aren't projected on, so their neighbours' counts and shares take in part of that weight."]}, "run_times": {"this_property": ["Our DFT code, r²SCAN single point with density of states, 2 runs (27 atoms, 4×4×4 k-mesh, 648-point k-mesh for the density of states): 66 to 92 s each on 16 vCPUs (AMD EPYC).", "Of these, the runs added for the analysis of the shells (methods run: r²SCAN) used 18 vCPU-minutes.", "Of these, the runs added for the analysis of the band edges (methods run: r²SCAN) used 25 vCPU-minutes.", "A calculation may also rest on runs that weren't added for it."]}}